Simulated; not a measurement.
{"formula": "Mg2AuGe", "space_group": "P4/mmm", "property": "Mössbauer parameters", "of": {"nucleus": "197Au"}, "method": {"name": "r²SCAN", "program": "dft", "known_error": "Those of linear gold(I) were 11 to 38% too small, and those of square-planar gold(III) up to 1.9 mm/s off, most of all where the measured one is near zero."}, "notes": ["Spin–orbit coupling is left out, which can move the gradients at and beside Au. In our tests it moved some heavy elements' by next to nothing, and Bi's in Bi₂Se₃ by over half.", "The line was fitted to shifts from −1.47 to +2.45 mm/s, so one outside that range may be further off."], "caution": "Some of these results are doubtful; see the notes after them.", "values": {"sites": {"Au": {"isomer_shift_mm_per_s": null, "quadrupole_splitting_mm_per_s": 0.07}}}, "structure": {"cell": {"a": 4.321, "c": 3.837}, "sites": [["Mg", "2e", 0, 0.5, 0.5], ["Au", "1a", 0, 0, 0], ["Ge", "1c", 0.5, 0.5, 0]], "relaxed_in": "r²SCAN", "starting_structure": "a calculated one from the Alexandria database"}, "ground_state": {"method": "r²SCAN", "program": "dft", "energy_above_hull_meV_per_atom": 125, "magnetic_order": "none"}, "notes_on_the_results": {"notes": ["The parameters are for atoms at rest. Velocities are for the γ ray of 77.3 keV. The splitting has the sign of eQVzz, for the ground level's tabulated quadrupole moment Q of +547 mb (Stone, IAEA, INDC(NDS)-0833, 2021).", "At Au the isomer shift comes out as +4.28 mm/s.", "At Au, a coarser mesh of k-points changes the quadrupole splitting by 0.06 mm/s.", "So its gradient, in 10²¹ V/m², isn't given as a value: Vzz = +0.70 along c and η = 0.", "By Löwdin's projections in the DFT code, Au's d orbitals hold 9.76 electrons, and dxy + dx²−y² − (dxz + dyz)/2 − dz² is −0.01, with z along the axis of Vzz. These counts move charge from anions to cations, so they compare only between sites with like neighbours, and to about 0.03 electron. A positive imbalance makes Vzz more positive, but uneven p orbitals, which aren't counted, often outweigh it.", "The isomer shift is against a source in Pt, from the density at the nucleus by a straight line that is fitted to the measured shifts of 12 sites. It misses those by nearly a fifth of their range, so the shift isn't given as a value.", "The remaining notes are on the crystal's structure and ground state.", "Started from a learned potential's guess instead, DFT relaxes the crystal into another form, with space group P4/mmm and 18.03 Å³ per atom, which is 8 meV per atom lower, and which the energy above the hull doesn't count."]}, "run_times": {"this_property": ["r²SCAN single point with electric field gradients (4 atoms, 13,520 k-points): 91 s on 4 vCPUs (Intel Xeon).", "r²SCAN single point with electric field gradients on a coarser k-mesh as a check (4 atoms, 5,488 k-points): 27 s on 4 vCPUs (Intel Xeon).", "r²SCAN single point (4 atoms, 2,904 k-points): 20 s on 4 vCPUs (Intel Xeon).", "Together these used 9.2 vCPU-minutes."]}}